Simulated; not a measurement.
{"formula": "Y6P2SeS3", "space_group": "C2/m", "property": "Bader charges", "method": {"name": "r²SCAN, with Bader's analysis of the density", "program": "our DFT code", "known_error": "In our tests on over 100 crystals, our DFT code's and VASP's mean charges of an element differed by 0.01 e in the median, and by about 0.3 e at most, in perchlorates, where our DFT code's match a calculation with all the electrons."}, "notes": ["Sites are numbered by element in the order of the structure's list, and are given only where an element's atoms differ by 0.05 e or more.", "A Bader charge is not an oxidation state: in a salt it's usually smaller, and in an alloy it also counts how the atoms share the space.", "Our own script averages the atoms' charges, and gives any maximum of the density on a bond between two like atoms of a non-metal or metalloid to those atoms.", "Electrons between the atoms, as in an electride, count as an atom's unless the density has a maximum there."], "values": {"mean_charges_e": {"Y": 1.77, "P": -2.08, "Se": -1.54, "S": -1.64}, "charges_of_unlike_sites_e": {"S1": -1.69, "S2": -1.62}, "mean_basin_volumes_Å3": {"Y": 15.3, "P": 30.0, "Se": 30.6, "S": 28.0}}, "structure": {"cell": {"a": 17.312, "b": 3.969, "c": 7.964, "beta": 102.99}, "sites": [["Y", "4i", 0.1696, 0, 0.5786], ["Y", "4i", 0.1716, 0, 0.0957], ["Y", "4i", 0.4961, 0, 0.7353], ["P", "4i", 0.3337, 0, 0.6671], ["Se", "2a", 0, 0, 0], ["S", "2c", 0, 0, 0.5], ["S", "4i", 0.3362, 0, 0.1654]], "relaxed_in": "r²SCAN", "starting_structure": "a calculated one from the Alexandria database"}, "ground_state": {"method": "r²SCAN", "program": "our DFT code", "energy_above_hull_meV_per_atom": 11, "magnetic_order": "none"}, "run_times": {"this_property": ["Our DFT code, r²SCAN single point with Bader charges (12 atoms, 405 k-points): 18 s on 16 vCPUs (AMD EPYC)."]}}